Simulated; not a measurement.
{"material": "amorphous B₀.₆Ta₀.₄O₁.₉ on monolayer MoSe₂", "family": "amorphous insulators on monolayer channels", "design": {"channel": "MoSe2", "host": "B", "guest": "Ta", "share": 0.4, "nitrogen": 0}, "what": "one periodic stack of amorphous B₀.₆Ta₀.₄O₁.₉ and monolayer MoSe₂, with two interfaces", "formula": "Mo12Ta18B28H8O91Se24", "method": "A stack is periodic, with one perfect trigonal prismatic sheet of 12 formula units between the two faces of a film of the insulator. The film was melted and quenched alone by the learned potential PET-MAD, with every mass set to 25 u, and four hydrogens on each face, which extra anions balance (two H₂O in an oxide). Restraints kept it within 21 Å, the anions apart, and each hydrogen on an anion near its face. That potential, with D3's dispersion, laid the sheet on the film and set the stack's height. Then r²SCAN+rVV10 relaxed its atoms for up to about eight steps at Γ, and r²SCAN at one other k-point lined up the sheet and the film's middle by the potentials at their atoms. The insulator's edges are medians over 6 cells of the glass alone, which PET-MAD quenched and r²SCAN relaxed. They are from PBE0 with 1/ε∞ of exact exchange, in one snapshot of PET-MAD's zero-point and 300 K vibrations. The sheet is cut from the 2H crystal, as r²SCAN+rVV10 relaxes that. Its edges are the free sheet's in HSE06, each moved as spin–orbit coupling moves r²SCAN's. The code is our DFT code, but for the crystal, the spin–orbit shifts and the glass's ε∞, which are VASP's.", "check_against_measurements": {"summary": "This method failed its check, against 20 barriers for holes by photoemission on MoS₂ and WS₂ of one or more layers. A change of insulator was 1.31 eV off (root mean square), where 0.5 was allowed and predicting no change gives 1.28. The values were 1.0 eV off, and the worst, one each of TiO₂ and ZnO, 2.5 eV. Three changes of channel on silica were 0.95 eV off, against 0.57. Six conduction edges by internal photoemission were from 0.4 eV too low to 1.4 eV too high. These figures are from before hydrogen was tethered to the anions in the melt. The channel's gap, which the barrier for electrons subtracts, is unchecked, as are the density, the permittivity and the bonds.", "properties": {}}, "caveats": ["The barriers rest on the dipoles of the film's faces, which the potential and the assumed amount of hydrogen set, and the standard errors leave that out. The potential feels no long-range field, and nothing keeps a film unpolarised. So a stack's barriers are for the film's middle, between faces whose own can differ by 2 eV. An insulator that is grown on a sheet may meet it quite differently, and its screening of the sheet's gap isn't included.", "A stack has a gap if r²SCAN gives it over 0.3 eV at its one k-point. The others are averaged in, and the mean is unsound if they are the majority.", "By our own rule, a cell is partly crystallised if its cations' strongest Bragg peak is over half a perfect crystal's. Glassy ones have 0.15 to 0.4 of it, and some lie between.", "The hybrid's gaps of these glasses can miss those of real films by about 2 eV either way. Silica's is 9.9 eV against a measured 8.9 (Afanas'ev and Stesmans, 2000).", "The quick quench leaves defects in some films, such as molecules of water, or silicon with under four anions."], "this_stack": {"electron_barrier_ev": 1.187, "hole_barrier_ev": 3.782, "r2scan_gap_at_one_k_point_ev": 1.963}, "mean_of_all_stacks": {"electron_barrier_ev": 1.151, "hole_barrier_ev": 3.82, "percent_with_a_gap": 100.0}, "partly_crystallised": false, "strongest_bragg_peak_of_the_cations": 0.257, "closest_pair_across_without_hydrogen": {"atoms": "Se–B", "angstrom": 3.07}, "hydrogens_on_no_anion": 0, "quench_ps": 15.0, "structure_from_learned_potential": {"lattice_angstrom": [[11.46, 0.0, 0.0], [-5.73, 9.924, 0.0], [0.0, 0.0, 25.896]], "sites_fractional": [["Mo", 0.1804, 0.6851, 0.0428], ["Se", 0.8445, 0.3504, 0.9808], ["Se", 0.8466, 0.3508, 0.1078], ["Mo", 0.3466, 0.0176, 0.0433], ["Se", 0.0121, 0.6836, 0.9794], ["Se", 0.0146, 0.6855, 0.1074], ["Mo", 0.1786, 0.184, 0.0428], ["Se", 0.8456, 0.8509, 0.9796], ["Se", 0.8462, 0.8513, 0.1074], ["Mo", 0.3461, 0.5172, 0.0426], ["Se", 0.0119, 0.1841, 0.9791], ["Se", 0.0129, 0.1847, 0.1073], ["Mo", 0.513, 0.851, 0.0435], ["Se", 0.1785, 0.5168, 0.9785], ["Se", 0.1797, 0.5179, 0.1058], ["Mo", 0.512, 0.3497, 0.0438], ["Se", 0.1794, 0.0169, 0.9792], ["Se", 0.1794, 0.0185, 0.1065], ["Mo", 0.6793, 0.6845, 0.0439], ["Se", 0.3465, 0.3504, 0.979], ["Se", 0.3445, 0.35, 0.1065], ["Mo", 0.8461, 0.018, 0.0436], ["Se", 0.5135, 0.6846, 0.9792], ["Se", 0.5115, 0.6832, 0.1073], ["Mo", 0.6785, 0.1838, 0.0443], ["Se", 0.3474, 0.8514, 0.9791], ["Se", 0.3461, 0.851, 0.1071], ["Mo", 0.8468, 0.5176, 0.0443], ["Se", 0.5136, 0.1844, 0.9797], ["Se", 0.5114, 0.1839, 0.108], ["Mo", 0.0126, 0.851, 0.0434], ["Se", 0.6801, 0.5172, 0.9812], ["Se", 0.6792, 0.5172, 0.1077], ["Mo", 0.0122, 0.35, 0.043], ["Se", 0.6795, 0.0185, 0.9799], ["Se", 0.679, 0.0169, 0.1077], ["B", 0.4153, 0.7835, 0.803], ["O", 0.5879, 0.0534, 0.7371], ["B", 0.3577, 0.6198, 0.5304], ["O", 0.3698, 0.0862, 0.33], ["O", 0.5048, 0.4367, 0.2125], ["O", 0.1025, 0.0272, 0.7145], ["Ta", 0.1081, 0.3141, 0.4586], ["O", 0.9772, 0.3603, 0.3258], ["B", 0.0209, 0.4541, 0.7269], ["O", 0.6244, 0.0762, 0.4662], ["O", 0.8359, 0.9939, 0.8387], ["Ta", 0.7533, 0.1979, 0.4206], ["O", 0.287, 0.0039, 0.4127], ["B", 0.4462, 0.5006, 0.2359], ["O", 0.7126, 0.8211, 0.3866], ["O", 0.7296, 0.1733, 0.6645], ["O", 0.0694, 0.0157, 0.2383], ["Ta", 0.1608, 0.6979, 0.7945], ["O", 0.5182, 0.2808, 0.8432], ["Ta", 0.4374, 0.894, 0.6881], ["Ta", 0.0671, 0.1747, 0.5938], ["O", 0.0445, 0.6357, 0.5253], ["O", 0.5492, 0.8561, 0.8143], ["B", 0.3256, 0.6508, 0.6209], ["O", 0.5914, 0.6212, 0.4874], ["O", 0.2974, 0.1714, 0.2587], ["B", 0.0936, 0.9135, 0.5764], ["O", 0.2473, 0.4476, 0.4204], ["O", 0.4919, 0.9155, 0.5292], ["B", 0.9296, 0.7311, 0.7223], ["O", 0.4153, 0.7134, 0.3894], ["O", 0.4145, 0.3114, 0.566], ["O", 0.721, 0.3919, 0.6425], ["B", 0.0684, 0.069, 0.3878], ["O", 0.1147, 0.5639, 0.3678], ["O", 0.2312, 0.7796, 0.4323], ["B", 0.2626, 0.906, 0.4485], ["O", 0.1037, 0.1647, 0.425], ["O", 0.9047, 0.8188, 0.6938], ["O", 0.3699, 0.7918, 0.7548], ["O", 0.6203, 0.3827, 0.5182], ["O", 0.5086, 0.5841, 0.2775], ["B", 0.2717, 0.05, 0.3671], ["O", 0.9409, 0.2803, 0.4362], ["B", 0.8132, 0.9579, 0.387], ["O", 0.9654, 0.3669, 0.7672], ["O", 0.2234, 0.2921, 0.6271], ["O", 0.047, 0.7746, 0.7486], ["O", 0.1, 0.4295, 0.2261], ["O", 0.8699, 0.0799, 0.2755], ["O", 0.6222, 0.51, 0.8649], ["O", 0.2169, 0.9386, 0.5941], ["O", 0.9277, 0.2121, 0.6127], ["B", 0.0661, 0.5287, 0.527], ["B", 0.2366, 0.5233, 0.223], ["O", 0.31, 0.7346, 0.6529], ["O", 0.7503, 0.3403, 0.458], ["B", 0.3827, 0.1383, 0.2814], ["O", 0.6909, 0.2898, 0.7331], ["O", 0.6874, 0.2199, 0.3565], ["O", 0.5182, 0.4339, 0.6696], ["O", 0.1631, 0.0647, 0.3566], ["O", 0.4616, 0.9998, 0.6278], ["O", 0.5927, 0.8835, 0.673], ["O", 0.3841, 0.6713, 0.4814], ["O", 0.3259, 0.4779, 0.2171], ["O", 0.2821, 0.6575, 0.2252], ["B", 0.0023, 0.4892, 0.34], ["O", 0.0378, 0.4455, 0.5675], ["O", 0.9401, 0.7813, 0.2263], ["O", 0.3639, 0.564, 0.6384], ["O", 0.6302, 0.8763, 0.4705], ["Ta", 0.7134, 0.014, 0.7917], ["B", 0.9861, 0.9556, 0.6883], ["O", 0.7706, 0.621, 0.3126], ["O", 0.7098, 0.3998, 0.2853], ["Ta", 0.2163, 0.9939, 0.7597], ["O", 0.3917, 0.5212, 0.5391], ["O", 0.8231, 0.5977, 0.7246], ["O", 0.3156, 0.9644, 0.7119], ["O", 0.0738, 0.0219, 0.5691], ["O", 0.5873, 0.5693, 0.5796], ["O", 0.223, 0.8844, 0.8144], ["O", 0.9316, 0.5731, 0.6059], ["B", 0.7998, 0.516, 0.308], ["O", 0.7346, 0.9647, 0.5859], ["Ta", 0.7724, 0.0256, 0.649], ["Ta", 0.6704, 0.4334, 0.7049], ["O", 0.9512, 0.0249, 0.653], ["O", 0.0186, 0.575, 0.8327], ["B", 0.1644, 0.1383, 0.2573], ["O", 0.0788, 0.0094, 0.819], ["B", 0.537, 0.5741, 0.534], ["B", 0.6345, 0.3983, 0.8569], ["Ta", 0.6653, 0.2064, 0.2833], ["B", 0.5081, 0.2903, 0.5434], ["O", 0.8174, 0.2615, 0.24], ["O", 0.7814, 0.0546, 0.3911], ["Ta", 0.2437, 0.6248, 0.4216], ["Ta", 0.8905, 0.3672, 0.8343], ["O", 0.1243, 0.5826, 0.7367], ["O", 0.5429, 0.3839, 0.7624], ["O", 0.2754, 0.9359, 0.4984], ["Ta", 0.9838, 0.2722, 0.2659], ["Ta", 0.5507, 0.7107, 0.4342], ["O", 0.9381, 0.9749, 0.3784], ["B", 0.4698, 0.2782, 0.7945], ["O", 0.974, 0.4197, 0.678], ["Ta", 0.6496, 0.6826, 0.3237], ["O", 0.7044, 0.8515, 0.2879], ["O", 0.7538, 0.4017, 0.8634], ["Ta", 0.4182, 0.439, 0.616], ["O", 0.1288, 0.2321, 0.2692], ["O", 0.1109, 0.2606, 0.5272], ["O", 0.4957, 0.1591, 0.2543], ["O", 0.4866, 0.1613, 0.5447], ["O", 0.1236, 0.5056, 0.4829], ["O", 0.992, 0.786, 0.5684], ["B", 0.6703, 0.1731, 0.711], ["B", 0.7184, 0.3476, 0.5091], ["O", 0.35, 0.1681, 0.7796], ["B", 0.9901, 0.6646, 0.5682], ["B", 0.5831, 0.9547, 0.4913], ["Ta", 0.8796, 0.3814, 0.614], ["O", 0.3103, 0.6661, 0.5681], ["B", 0.7372, 0.9844, 0.2819], ["O", 0.645, 0.0278, 0.2835], ["Ta", 0.3848, 0.9833, 0.5614], ["O", 0.1723, 0.876, 0.2234], ["O", 0.804, 0.0187, 0.7333], ["B", 0.0635, 0.8945, 0.2295], ["O", 0.3094, 0.7036, 0.835], ["O", 0.5548, 0.5854, 0.3819], ["O", 0.7777, 0.3199, 0.5485], ["O", 0.9204, 0.5394, 0.3283], ["O", 0.9753, 0.3333, 0.8827], ["O", 0.752, 0.1763, 0.8207], ["H", 0.8706, 0.8032, 0.2329], ["H", 0.5799, 0.4409, 0.2312], ["H", 0.2132, 0.6825, 0.2274], ["H", 0.2555, 0.958, 0.2168], ["H", 0.7078, 0.588, 0.8724], ["H", 0.0882, 0.9811, 0.853], ["H", 0.8594, 0.0458, 0.8702], ["H", 0.9923, 0.0084, 0.8183]]}, "structure_after_r2scan": {"lattice_angstrom": [[11.46, 0.0, 0.0], [-5.73, 9.924, 0.0], [0.0, 0.0, 25.896]], "sites_fractional": [["Mo", 0.1922, 0.6802, 0.0387], ["Se", 0.8577, 0.3465, 0.9761], ["Se", 0.8596, 0.3461, 0.1042], ["Mo", 0.3594, 0.013, 0.039], ["Se", 0.0241, 0.6785, 0.9749], ["Se", 0.0271, 0.6805, 0.1041], ["Mo", 0.1914, 0.1796, 0.0383], ["Se", 0.8584, 0.8457, 0.9752], ["Se", 0.8589, 0.8465, 0.1036], ["Mo", 0.3591, 0.5127, 0.0384], ["Se", 0.0243, 0.1793, 0.9744], ["Se", 0.0257, 0.1798, 0.1034], ["Mo", 0.5251, 0.8456, 0.0392], ["Se", 0.1914, 0.5125, 0.9744], ["Se", 0.1924, 0.513, 0.1019], ["Mo", 0.5246, 0.3452, 0.0396], ["Se", 0.1917, 0.0118, 0.9747], ["Se", 0.1925, 0.014, 0.1026], ["Mo", 0.6916, 0.6796, 0.0398], ["Se", 0.3595, 0.3459, 0.9742], ["Se", 0.3568, 0.3452, 0.1024], ["Mo", 0.859, 0.013, 0.0393], ["Se", 0.5264, 0.6799, 0.9747], ["Se", 0.524, 0.6785, 0.1036], ["Mo", 0.6918, 0.1798, 0.04], ["Se", 0.3594, 0.8465, 0.9746], ["Se", 0.3587, 0.8462, 0.1032], ["Mo", 0.8596, 0.5132, 0.0404], ["Se", 0.5265, 0.1801, 0.9751], ["Se", 0.5246, 0.1791, 0.1041], ["Mo", 0.0251, 0.8454, 0.0394], ["Se", 0.6929, 0.5127, 0.9769], ["Se", 0.6915, 0.5123, 0.1042], ["Mo", 0.0248, 0.3456, 0.0389], ["Se", 0.6921, 0.0137, 0.9753], ["Se", 0.6918, 0.0121, 0.1037], ["B", 0.4294, 0.791, 0.796], ["O", 0.603, 0.0762, 0.7352], ["B", 0.3382, 0.6046, 0.529], ["O", 0.3522, 0.0652, 0.3435], ["O", 0.4844, 0.4097, 0.2149], ["O", 0.1149, 0.0504, 0.7248], ["Ta", 0.0839, 0.3082, 0.4598], ["O", 0.9594, 0.3487, 0.325], ["B", 0.0346, 0.4736, 0.721], ["O", 0.5938, 0.0493, 0.4687], ["O", 0.8511, 0.0058, 0.8359], ["Ta", 0.7233, 0.1769, 0.4244], ["O", 0.2687, 0.9988, 0.4288], ["B", 0.43, 0.4815, 0.2346], ["O", 0.6943, 0.8081, 0.3875], ["O", 0.7464, 0.2003, 0.6644], ["O", 0.0807, 0.0258, 0.2396], ["Ta", 0.1741, 0.7084, 0.7903], ["O", 0.5428, 0.3071, 0.8461], ["Ta", 0.455, 0.9294, 0.6868], ["Ta", 0.0749, 0.19, 0.5963], ["O", 0.015, 0.6343, 0.5178], ["O", 0.5613, 0.8655, 0.81], ["B", 0.3308, 0.6748, 0.6161], ["O", 0.5692, 0.5983, 0.4834], ["O", 0.2903, 0.1761, 0.2792], ["B", 0.0891, 0.9179, 0.5789], ["O", 0.2208, 0.4347, 0.4183], ["O", 0.502, 0.9139, 0.5437], ["B", 0.9435, 0.7531, 0.7238], ["O", 0.4005, 0.7075, 0.3885], ["O", 0.4169, 0.3095, 0.5853], ["O", 0.7137, 0.4049, 0.6448], ["B", 0.0469, 0.0577, 0.3933], ["O", 0.1042, 0.5591, 0.3611], ["O", 0.2132, 0.7699, 0.4305], ["B", 0.2512, 0.8888, 0.4564], ["O", 0.0753, 0.1538, 0.4296], ["O", 0.9222, 0.8456, 0.6968], ["O", 0.3892, 0.8086, 0.7476], ["O", 0.594, 0.36, 0.5254], ["O", 0.4969, 0.5744, 0.2736], ["B", 0.2553, 0.0365, 0.3806], ["O", 0.9104, 0.2644, 0.4404], ["B", 0.7925, 0.9449, 0.3884], ["O", 0.9817, 0.3825, 0.76], ["O", 0.2253, 0.3217, 0.6289], ["O", 0.0622, 0.7905, 0.7484], ["O", 0.0833, 0.4112, 0.222], ["O", 0.8578, 0.0678, 0.2699], ["O", 0.6704, 0.5418, 0.8566], ["O", 0.2018, 0.9245, 0.6008], ["O", 0.936, 0.2295, 0.6136], ["B", 0.038, 0.5286, 0.52], ["B", 0.2211, 0.5045, 0.2196], ["O", 0.3311, 0.7832, 0.638], ["O", 0.7193, 0.315, 0.4643], ["B", 0.3656, 0.1232, 0.2958], ["O", 0.7126, 0.3166, 0.7348], ["O", 0.6715, 0.2103, 0.359], ["O", 0.5343, 0.4792, 0.6756], ["O", 0.1466, 0.0487, 0.3679], ["O", 0.4721, 0.0508, 0.6329], ["O", 0.603, 0.9175, 0.6636], ["O", 0.3624, 0.6517, 0.4792], ["O", 0.309, 0.4568, 0.2158], ["O", 0.2691, 0.639, 0.2231], ["B", 0.9856, 0.4787, 0.3371], ["O", 0.0089, 0.4443, 0.56], ["O", 0.9603, 0.7897, 0.231], ["O", 0.379, 0.6006, 0.6381], ["O", 0.6096, 0.8555, 0.4763], ["Ta", 0.7261, 0.0218, 0.7894], ["B", 0.0049, 0.9835, 0.6951], ["O", 0.7522, 0.6088, 0.3115], ["O", 0.69, 0.3863, 0.286], ["Ta", 0.2283, 0.0092, 0.7672], ["O", 0.3801, 0.5134, 0.5413], ["O", 0.8345, 0.6208, 0.7253], ["O", 0.328, 0.9876, 0.7169], ["O", 0.0877, 0.0374, 0.5738], ["O", 0.5841, 0.5755, 0.5771], ["O", 0.2396, 0.8905, 0.8162], ["O", 0.9115, 0.5785, 0.6002], ["B", 0.7809, 0.5036, 0.3075], ["O", 0.7846, 0.9769, 0.5884], ["Ta", 0.7932, 0.0488, 0.6489], ["Ta", 0.6784, 0.4557, 0.708], ["O", 0.9789, 0.0596, 0.6596], ["O", 0.0342, 0.5841, 0.8279], ["B", 0.1618, 0.1424, 0.2656], ["O", 0.0746, 0.9872, 0.8259], ["B", 0.5242, 0.5652, 0.532], ["B", 0.6668, 0.4207, 0.8553], ["Ta", 0.6491, 0.1939, 0.2861], ["B", 0.4839, 0.2713, 0.5532], ["O", 0.7989, 0.2499, 0.2412], ["O", 0.7571, 0.0388, 0.3937], ["Ta", 0.2251, 0.6157, 0.4172], ["Ta", 0.9106, 0.377, 0.8292], ["O", 0.1415, 0.6007, 0.7301], ["O", 0.5444, 0.3878, 0.7624], ["O", 0.2724, 0.8948, 0.507], ["Ta", 0.9684, 0.2625, 0.2645], ["Ta", 0.5323, 0.6991, 0.4338], ["O", 0.9188, 0.9665, 0.3792], ["B", 0.4816, 0.2924, 0.7996], ["O", 0.9826, 0.4459, 0.6723], ["Ta", 0.6316, 0.6713, 0.3218], ["O", 0.6936, 0.8427, 0.2881], ["O", 0.778, 0.4093, 0.8626], ["Ta", 0.4247, 0.462, 0.6214], ["O", 0.1163, 0.2297, 0.2762], ["O", 0.1088, 0.2696, 0.5279], ["O", 0.4701, 0.1351, 0.265], ["O", 0.4362, 0.1367, 0.5436], ["O", 0.0974, 0.5037, 0.4769], ["O", 0.9851, 0.797, 0.5635], ["B", 0.6878, 0.2, 0.7113], ["B", 0.6893, 0.3224, 0.5154], ["O", 0.3572, 0.1805, 0.791], ["B", 0.9703, 0.6695, 0.5622], ["B", 0.5683, 0.9379, 0.4988], ["Ta", 0.8683, 0.39, 0.6137], ["O", 0.2861, 0.6517, 0.5645], ["B", 0.7268, 0.9751, 0.2811], ["O", 0.6351, 0.0183, 0.2867], ["Ta", 0.3721, 0.9663, 0.5719], ["O", 0.1929, 0.8944, 0.2256], ["O", 0.806, 0.0176, 0.7291], ["B", 0.0808, 0.9068, 0.2319], ["O", 0.3229, 0.7033, 0.8257], ["O", 0.5328, 0.5755, 0.3794], ["O", 0.7471, 0.2929, 0.555], ["O", 0.9024, 0.5283, 0.3274], ["O", 0.9983, 0.3375, 0.8739], ["O", 0.7693, 0.187, 0.8151], ["H", 0.8883, 0.8084, 0.2367], ["H", 0.5618, 0.4186, 0.2333], ["H", 0.2036, 0.6684, 0.2232], ["H", 0.2736, 0.9754, 0.2157], ["H", 0.757, 0.6145, 0.867], ["H", 0.0778, 0.9502, 0.8589], ["H", 0.8789, 0.0665, 0.8653], ["H", 0.9936, 0.9974, 0.8247]]}, "definitions": "The barrier for holes is the channel's valence edge less the insulator's, and that for electrons is the insulator's conduction edge less the channel's. By our own rule, the glass's valence edge passes over one filled level for every 20 anions, which in oxides usually puts it 0.2 to 0.7 eV under the highest, and with nitrogen can put it further. Its conduction edge passes over up to as many empty levels that are spread over fewer than ten atoms.", "run_times": ["r²SCAN and HSE06 on the channel in our DFT code, 2 runs (3 to 12 atoms): 10 to 58 s each on 16 vCPUs (AMD EPYC).", "melt, quench and vibrations of the glass with PET-MAD, 6 runs (116 atoms): 1,143 to 2,749 s each on 4 vCPUs (AMD EPYC, Intel Xeon).", "r²SCAN relaxation of the glass in our DFT code, 6 runs (116 atoms): 215 to 746 s each on 16 vCPUs (AMD EPYC, Intel Xeon).", "levels of the glass in our DFT code, once with HSE06 and twice with dielectric-dependent PBE0, 6 runs (116 atoms): 225 to 488 s each on 16 vCPUs (AMD EPYC, Intel Xeon).", "melt and quench of the film with PET-MAD, 16 runs (145 atoms): 2,550 to 3,404 s each on 4 vCPUs (AMD EPYC).", "relaxation of the sheet on the film with PET-MAD and D3, 16 runs (181 atoms): 403 to 692 s each on 4 vCPUs (AMD EPYC).", "r²SCAN+rVV10 relaxation of the stack in our DFT code, 16 runs (181 atoms): 81 to 337 s each on 16 vCPUs (AMD EPYC, Intel Xeon)."]}